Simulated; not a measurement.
{"formula": "TlH5P2O8", "space_group": "C2/c", "property": "lattice thermal conductivity", "of": {"temperature_K": 300}, "method": {"name": "harmonic phonons by finite displacements in r²SCAN", "program": "Our DFT code for the forces and phonopy 4.13 for the interpolation, with our own scripts for the force constants and sums", "known_error": "In our tests of r²SCAN, 11 of 136 crystals with a measured structure had an imaginary mode, and in 7 crystals whose lowest mode was at 20i to 73i cm⁻¹, VASP's lay within 9 cm⁻¹ of it."}, "notes": ["The vibrations are calculated without spin–orbit coupling, which can shift them with such heavy atoms.", "The remaining notes are on the crystal's structure and ground state.", "The gap in r²SCAN is typically 20 to 30% too narrow, by our tests.", "With spin–orbit coupling a gap in r²SCAN is usually too narrow, so it needn't be nearer the real one than the gap without."], "caution": "Some of these results are doubtful; see the notes after them.", "structure": {"cell": {"a": 10.198, "b": 7.78, "c": 9.594, "beta": 102.09}, "sites": [["Tl", "4a", 0, 0, 0], ["H", "4e", 0, 0.3015, 0.25], ["H", "8f", 0.1598, 0.4578, 0.4806], ["H", "8f", 0.1812, 0.268, 0.8228], ["P", "8f", 0.1831, 0.4434, 0.1965], ["O", "8f", 0.0801, 0.2979, 0.1752], ["O", "8f", 0.1516, 0.4164, 0.5773], ["O", "8f", 0.1787, 0.1371, 0.8173], ["O", "8f", 0.1922, 0.4631, 0.8364]], "relaxed_in": "r²SCAN", "starting_structure": "a measured one from the Crystallography Open Database"}, "values": {"conductivity_W_per_m_K": null}, "ground_state": {"method": "r²SCAN", "program": "our DFT code", "energy_above_hull_meV_per_atom": 0, "magnetic_order": "none"}, "notes_on_the_results": {"notes": ["No conductivity was calculated, since the Boltzmann equation needs every phonon to be real.", "There are imaginary modes at 6 of the 6 wavevectors that were calculated. The lowest calculated mode is 422i cm⁻¹ at Γ. It has 56% of its kinetic energy on H, 23% on O and 20% on P. H moves furthest. So the crystal would distort at 0 K, unless zero-point motion prevents it. Heat can make such a structure stable, which harmonic phonons can't show."]}, "run_times": {"this_property": ["Our DFT code, r²SCAN single point (32 atoms, 32 k-points): 20 s on 4 vCPUs (AMD EPYC).", "Our DFT code, r²SCAN single point, 228 runs: from 7 s (32 atoms, 32 k-points) to 25 s (64 atoms, 16 k-points) on 16 vCPUs (AMD EPYC), summing to 59 min.", "Our DFT code, r²SCAN DFPT permittivity and Born charges with their ground state (32 atoms, 30 k-points, further k-points of its own for the field's response): 19 s on 16 vCPUs (AMD EPYC).", "phonopy, phonon spectrum and thermal properties from given force constants (32 atoms): 12 s on 4 vCPUs (AMD EPYC).", "phonopy, phonon density of states from given force constants (32 atoms): 5 s on 4 vCPUs (AMD EPYC).", "Together these used 16 vCPU-hours."]}}